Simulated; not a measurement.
{"material": "amorphous Si₄₃Te₃₂S₂₅", "family": "selector and phase-change alloys", "design": {"base": "Si", "second": "S", "second_percent": 25, "third": "Te", "third_percent": 32, "fourth": null, "fourth_percent": 0}, "nominal_atomic_percent": {"S": 25.0, "Si": 43.0, "Te": 32.0}, "method": "One cell of this glass, which learned potentials quenched from the melt and DFT then relaxed. One cell's values scatter about the glass's. The melts were cooled under a load, which was chosen to bring six trial glasses near their measured densities. So fast a quench leaves more disorder than a real glass has, and the composition may really crystallise or unmix. VASP then calculated the cells in r²SCAN+rVV10 at one k-point, without spin. A cell counts as relaxed if no force is over 0.15 eV/Å. A learned potential proposes how the ions follow a strain or a field, and directions in which it slides are pinned. That can leave one cell's modulus a fifth too high. The moduli are Voigt's averages, an upper bound. Neighbours are counted within 0.4 Å of the sum of their covalent radii but not across four-membered rings, and their means are over the atoms. The mean bond length averages each kind of bond's median. The formation energy is from the elements' crystals and molecules, whose runs had their own cutoff and k-meshes, with no correction. The electrons' responses are plain r²SCAN's. The spectrum is of independent electrons on a finer mesh, with the empty bands raised by HSE06's shift. Tauc's line is fitted where α is 100,000 to 400,000 per cm. The index is at 1550 nm, from that spectrum alone. The index leaves out the defects' absorption, below the Tauc gap or under 0.25 eV in r²SCAN. A nearly gapless cell's index can be a fifth from the others'.", "check_against_measurements": {"summary": "Against measurements on chalcogenide films and glasses, this method's mean error, and its root-mean-square error in a change, were: density 3% low and 4% (32 cases, and 1 with no value); Young's modulus 14% low and 20% (32 cases); index 7% high and 11% (18 cases); dielectric constant κ 4% high and 24% (8 cases, and 2 with no value); Tauc gap 22% low and 29% (27 cases). Over amorphous materials of all sorts, they were 1% high and 2% for 50 bond lengths, and 1% high and 13% for 53 coordination numbers. Between like materials the Tauc gap did no better than predicting no change. There were too few cases to judge dielectric constant κ. No formation energy or thermal conductivity was compared.", "properties": {"density": {"bar": "met", "least_change_taken_as_resolved": "10%"}, "Young's modulus": {"bar": "missed, with an error in a change of 20%, against a bar of 13% and 44% for predicting no change", "least_change_taken_as_resolved": "22%"}, "refractive index": {"bar": "missed, with an error in a change of 11%, against a bar of 3.5% and 22% for predicting no change", "least_change_taken_as_resolved": "13%"}, "mean bond length": {"bar": "missed, with an error in a change of 2.7% among films, against a bar of 2% and 22% for predicting no change", "least_change_taken_as_resolved": "4%"}, "mean coordination number": {"bar": "missed, with an error in a change of 13% (15% among films), against a bar of 10% and 69% for predicting no change", "least_change_taken_as_resolved": "17%"}}, "failed": {"Tauc gap, between like materials": "an error in a change of 29%, against a bar of 9% and 24% for predicting no change"}}, "atoms_in_the_cell": {"S": 25, "Si": 43, "Te": 32}, "density_g_per_cm3": 3.203, "youngs_modulus_gpa": 21.149, "mean_coordination": 2.86, "mean_bond_length_angstrom": 2.364, "formation_energy_ev_per_atom": -0.202, "bulk_modulus_gpa": 13.662, "shear_modulus_gpa": 8.514, "failures": [], "structure_from_the_learned_potential": {"cubic_cell_side_angstrom": 14.646, "positions_angstrom": {"S": [[13.578, 7.52, 2.37], [2.555, 6.54, 8.213], [10.212, 0.909, 1.377], [13.061, 10.915, 7.358], [4.51, 10.525, 13.68], [6.681, 11.906, 10.687], [11.305, 5.432, 11.808], [11.921, 7.745, 14.225], [7.56, 5.09, 6.188], [0.796, 5.623, 5.291], [6.448, 8.011, 0.373], [8.681, 0.121, 4.312], [9.299, 7.795, 7.522], [14.076, 10.314, 0.247], [13.765, 7.543, 7.655], [7.482, 1.928, 6.726], [14.023, 4.953, 9.869], [14.134, 14.015, 6.659], [3.253, 3.716, 6.193], [6.678, 14.392, 13.256], [2.086, 12.341, 0.226], [8.041, 3.055, 13.374], [2.603, 9.336, 1.923], [13.15, 2.624, 2.605], [10.949, 9.871, 2.251]], "Si": [[6.549, 4.629, 13.566], [7.859, 6.163, 2.753], [7.78, 4.263, 4.185], [3.289, 10.787, 6.357], [11.002, 2.651, 2.307], [1.211, 8.076, 7.556], [1.964, 11.769, 8.086], [6.836, 6.302, 11.884], [9.929, 3.233, 4.369], [6.543, 1.778, 12.506], [4.667, 8.428, 13.897], [2.715, 4.967, 4.505], [3.575, 10.988, 0.916], [11.569, 7.922, 1.692], [3.637, 13.121, 9.022], [4.047, 5.973, 1.873], [5.647, 11.865, 8.777], [8.787, 6.758, 5.744], [13.611, 1.699, 0.694], [0.25, 3.645, 8.394], [12.069, 4.15, 10.277], [2.329, 13.871, 1.701], [13.759, 0.818, 9.949], [12.429, 2.095, 11.434], [10.388, 7.11, 10.837], [5.933, 13.84, 11.317], [4.009, 12.297, 4.572], [12.028, 13.714, 13.106], [13.438, 9.348, 8.758], [1.726, 4.902, 7.094], [2.96, 7.682, 0.626], [9.294, 6.198, 8.985], [14.361, 12.473, 8.085], [12.152, 11.08, 0.911], [6.775, 0.909, 4.954], [12.029, 0.007, 0.61], [5.08, 12.014, 2.441], [9.394, 1.429, 5.879], [10.151, 6.188, 2.344], [12.912, 0.761, 7.735], [13.874, 8.196, 0.341], [6.281, 5.927, 0.961], [5.341, 13.845, 5.773]], "Te": [[7.049, 5.235, 9.624], [5.949, 2.756, 3.42], [1.337, 1.074, 0.304], [1.407, 1.834, 9.71], [4.762, 14.454, 1.776], [3.702, 0.36, 7.343], [11.044, 5.588, 4.755], [13.521, 2.816, 6.442], [4.471, 6.728, 4.245], [1.666, 13.156, 4.032], [7.424, 11.488, 2.35], [10.531, 4.451, 0.631], [12.852, 13.024, 2.337], [13.736, 3.241, 13.308], [10.477, 0.149, 7.773], [8.679, 7.962, 12.478], [13.852, 13.008, 10.567], [6.678, 1.252, 10.054], [7.873, 8.368, 4.082], [2.473, 4.015, 2.205], [7.215, 12.641, 6.981], [4.516, 3.187, 13.129], [10.579, 11.702, 13.688], [1.321, 9.693, 9.581], [4.896, 9.561, 7.958], [10.42, 0.685, 11.93], [1.632, 9.166, 5.369], [3.408, 13.685, 11.447], [11.714, 9.308, 10.585], [10.618, 4.227, 8.199], [4.602, 7.429, 11.614], [1.038, 7.0, 13.754]]}}, "structure_relaxed_by_dft": {"cubic_cell_side_angstrom": 14.671, "positions_angstrom": {"S": [[13.607, 7.416, 2.402], [2.53, 6.593, 8.25], [10.227, 0.871, 1.287], [13.033, 10.987, 7.357], [4.563, 10.608, 13.75], [6.594, 11.988, 10.722], [11.328, 5.437, 11.825], [12.013, 7.721, 14.266], [7.566, 5.038, 6.17], [0.807, 5.651, 5.324], [6.553, 8.098, 0.379], [8.678, 0.064, 4.284], [9.339, 7.729, 7.494], [14.18, 10.26, 0.39], [13.774, 7.596, 7.628], [7.505, 1.861, 6.725], [13.961, 5.006, 9.828], [14.173, 14.103, 6.612], [3.305, 3.796, 6.246], [6.501, 14.49, 13.284], [2.102, 12.402, 0.239], [7.993, 3.065, 13.435], [2.67, 9.37, 1.946], [13.141, 2.586, 2.562], [11.01, 9.837, 2.254]], "Si": [[6.573, 4.691, 13.625], [7.915, 6.136, 2.754], [7.791, 4.21, 4.168], [3.3, 10.778, 6.352], [11.004, 2.592, 2.26], [1.193, 8.102, 7.555], [1.94, 11.797, 7.998], [6.897, 6.366, 11.954], [9.937, 3.164, 4.322], [6.462, 1.851, 12.535], [4.749, 8.513, 13.955], [2.75, 5.047, 4.568], [3.595, 11.054, 0.944], [11.619, 7.883, 1.704], [3.559, 13.157, 8.969], [4.138, 6.079, 1.911], [5.581, 11.91, 8.813], [8.787, 6.706, 5.711], [13.618, 1.619, 0.671], [0.233, 3.687, 8.422], [12.054, 4.125, 10.299], [2.323, 13.889, 1.751], [13.773, 0.829, 9.946], [12.438, 2.071, 11.442], [10.439, 7.106, 10.824], [5.83, 13.921, 11.329], [4.012, 12.286, 4.603], [12.172, 13.675, 13.071], [13.448, 9.408, 8.713], [1.73, 4.933, 7.127], [3.042, 7.741, 0.635], [9.305, 6.182, 9.0], [14.392, 12.537, 8.02], [12.224, 11.038, 0.916], [6.786, 0.856, 4.956], [12.038, 14.607, 0.547], [5.091, 11.977, 2.526], [9.401, 1.379, 5.844], [10.196, 6.141, 2.356], [12.96, 0.796, 7.726], [13.944, 8.151, 0.408], [6.344, 6.01, 0.963], [5.329, 13.846, 5.776]], "Te": [[7.013, 5.347, 9.661], [5.937, 2.7, 3.436], [1.372, 1.126, 0.401], [1.402, 1.878, 9.721], [4.765, 14.445, 1.893], [3.695, 0.381, 7.302], [11.05, 5.5, 4.751], [13.544, 2.879, 6.46], [4.519, 6.794, 4.307], [1.651, 13.083, 4.049], [7.419, 11.388, 2.49], [10.584, 4.442, 0.605], [12.889, 13.03, 2.307], [13.758, 3.196, 13.325], [10.525, 0.188, 7.774], [8.764, 8.012, 12.473], [13.867, 13.055, 10.543], [6.605, 1.31, 10.081], [7.892, 8.385, 4.036], [2.54, 4.137, 2.252], [7.183, 12.689, 7.059], [4.483, 3.366, 13.09], [10.686, 11.644, 13.699], [1.297, 9.767, 9.537], [4.89, 9.576, 7.997], [10.462, 0.664, 11.993], [1.62, 9.19, 5.364], [3.299, 13.712, 11.388], [11.739, 9.31, 10.567], [10.469, 4.068, 8.327], [4.688, 7.541, 11.659], [1.117, 6.999, 13.824]]}}, "run_times": ["melt and quench on a learned NEP in LAMMPS, and an anneal on PET-MAD-S 1.6, 6 runs (100 atoms): 1,128 to 1,190 s each on 4 vCPUs (AMD EPYC).", "r²SCAN+rVV10 relaxation in VASP, 6 runs (100 atoms): 610 to 2,822 s each on 16 vCPUs (AMD EPYC, Intel Xeon).", "r²SCAN response to a field in VASP, 4 runs (100 atoms): 1,530 to 2,798 s each on 16 vCPUs (AMD EPYC, Intel Xeon).", "r²SCAN+rVV10 force constants in VASP, 4 runs (100 atoms): 706 to 1,158 s each on 16 vCPUs (AMD EPYC, Intel Xeon).", "r²SCAN+rVV10 elastic constants in VASP, with no result: 1,717 s on 16 vCPUs (AMD EPYC).", "HSE06 levels in VASP, 4 runs (100 atoms): 115 to 168 s each on 16 vCPUs (AMD EPYC).", "r²SCAN optical spectrum in VASP, 4 runs (100 atoms): 354 to 994 s each on 16 vCPUs (AMD EPYC, Intel Xeon).", "r²SCAN+rVV10 elastic constants in VASP, 5 runs (100 atoms): 1,008 to 4,861 s each on 16 vCPUs (AMD EPYC, Intel Xeon)."]}